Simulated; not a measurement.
{"formula": "Y2ZnSb", "space_group": "Amm2", "property": "orbital make-up of the electronic states", "method": {"name": "r²SCAN+rVV10, with Löwdin's projections of the states", "program": "our DFT code", "known_error": "In our tests on 61 crystals, our DFT code and VASP agreed within 0.05 eV on a centre and 1 point on a share nine times in ten, but another choice of orbitals often changes a share by 10 to 60% of itself, and typically moves a centre by 0.1 eV, or by 0.3 for an early metal's d and 0.7 for a metal's p."}, "notes": ["Our DFT code projects the states on free atoms' orbitals, made orthogonal by Löwdin's method, and our own script averages over energy, so counts and shares are approximate.", "A shell's centre is the mean energy of the middle 80% of its filled states, over all its element's atoms, and its marks are the means around their 10% and 90% points. Its count includes its share of the bonds, so a formally empty shell has one too.", "In our tests against measurement (in arXiv:1505.05245 and arXiv:2007.11150), r²SCAN put the d states of Zn and Cd 1.6 to 3.2 eV too high.", "Energies are from the Fermi level, and states are counted down to −17 eV. A shell may have gaps between its marks, so its centre is a mean and needn't be a level. Weight in a distant band can pull a mark far out, and the centre too.", "Densities of states are of both spins, and are converged to about 5%, except beside narrow peaks and in dips. Those at the Fermi level are averaged over about 0.1 eV, so beside a steep edge they take in its tail.", "The rest of the states lies in shells that aren't named, such as most elements' outer s, or in no orbital, as between the atoms. Most metals' empty p shells aren't projected on, so their neighbours' counts and shares take in part of that weight.", "The d shell of Y is wide enough to take in part of the neighbours' states, so its weight in the filled states and at the Fermi level can be too high.", "These states are calculated without spin–orbit coupling, which would split Sb 5p."], "values": {"filled_shells": {"Y 4d": {"electrons_per_atom": 2.3, "centre_eV": -1.77, "lower_mark_eV": -6.1, "upper_mark_eV": -0.2}, "Zn 3d": {"electrons_per_atom": 9.9, "centre_eV": -7.3, "lower_mark_eV": -7.4, "upper_mark_eV": -7.2}, "Sb 5s": {"electrons_per_atom": 1.5, "centre_eV": -10.14, "lower_mark_eV": -10.6, "upper_mark_eV": -7.3}, "Sb 5p": {"electrons_per_atom": 3.9, "centre_eV": -3.19, "lower_mark_eV": -5.3, "upper_mark_eV": -1.8}}, "states_at_the_fermi_level_per_eV_per_atom": 0.62, "mean_states_per_eV_per_atom_in_ranges_from_the_fermi_level": {"−1.5 to 0 eV": 0.51, "−0.3 to 0 eV": 0.75, "0 to 0.3 eV": 0.57, "0 to 1.5 eV": 0.53}, "shares_at_the_fermi_level_percent": {"Y 4d": 83, "Sb 5p": 3, "Zn 3d": 1, "the rest": 13}, "states_at_the_fermi_level_per_eV_per_atom_of_its_element": {"Y 4d": 1.04, "Zn 3d": 0.015, "Sb 5s": 0.006, "Sb 5p": 0.064}}, "structure": {"cell": {"a": 4.153, "b": 4.333, "c": 11.16}, "sites": [["Y", "2a", 0, 0, 0], ["Y", "2b", 0.5, 0, 0.2856], ["Zn", "2a", 0, 0, 0.7366], ["Sb", "2b", 0.5, 0, 0.5684]], "relaxed_in": "r²SCAN+rVV10", "starting_structure": "a calculated one from the Alexandria database"}, "ground_state": {"method": "r²SCAN+rVV10", "program": "our DFT code", "energy_above_hull_meV_per_atom": 49, "magnetic_order": "none"}, "notes_on_the_results": {"notes": ["Within 1.5 eV of the Fermi level the density of states, per eV and atom and averaged over about 0.1 eV, is highest (0.99) at −0.35 eV. It stays above half of that from −0.58 to +0.97 eV. Within 1.5 eV of the Fermi level it is lowest (0.11) at −1.40 eV."]}, "run_times": {"this_property": ["Our DFT code, r²SCAN+rVV10 single point with density of states (4 atoms, 9×9×9 k-mesh, 16×16×16 k-mesh for the density of states): 23 s on 16 vCPUs (AMD EPYC)."]}}